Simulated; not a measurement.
{"series": "HBr splitting across La–O in amorphous films", "what_changes": "the film", "about": "These values are gathered from the members' own records, and the series may have further members that aren't given here. A pair of members is compared in the methods that have both. The methods disagree on it if two put it in opposite orders, each by more than any stated margin, and it's otherwise too close to tell if one is within that margin. Signs are counted likewise. A percentage is null where the mean size is within the margin. Agreement between methods doesn't show that they're right.", "quantities": [{"quantity": "the lowest energy of reaction, in eV", "methods_and_checks": ["Plane-wave PAW DFT in VASP 6.6.1, at Γ, in periodic amorphous cells with no surface, which a learned potential quenched or annealed and DFT relaxed. The learned potential PET-MAD searched the bonds, and r²SCAN+rVV10 repeated a few. The other methods are single points at its structures. A molecule H–Y splits across a bond M–X, to give M–Y and X–H. It reacts, with no second one to help it, and energies have no zero-point term. A top is a path's highest saddle, and its barrier counts from the lowest minimum found before it, inside the film. A lowest value is among the few bonds that DFT repeated, and a typical one is a mean over about three near the potential's median. Energies over the free gas include the strain of making room in a cell of fixed volume, which a surface would spare, and which can outweigh the bonds' own energies in a dense film or for a large molecule. At a metal, Y usually ends among several cations, of which M is only one and needn't be the nearest, so a film's different bonds can give much the same products. In a silicate X may have no second Si, so that the reaction there cuts no bridge between two Si. These reactions missed our thin check against measurements: the lowest energies of reaction were about 1.1 eV (530%) too low, the measured ones lay between our lowest and typical ones, and one of three orders was wrong. In small molecules all four functionals put such tops about 0.2 eV (15%) under CCSD(T)'s, so their agreement doesn't bound the error. A typical value is also unsure by about 0.2 eV (11 to 27%), from the choice of bonds. In films with a metal, a harder search moved values by up to 0.4 eV (about half their size), and a large molecule's typical ones by far more."], "members": [{"member": "amorphous LaAlO₃", "note": "M and X stay bonded.", "r²SCAN+rVV10": -1.29, "r²SCAN": -0.87, "rev-vdW-DF2": -1.04, "PBE0-D3(BJ)": -1.62}, {"member": "amorphous La₂O₃", "note": "M and X stay bonded.", "r²SCAN+rVV10": -2.87, "r²SCAN": -2.45, "rev-vdW-DF2": -2.51, "PBE0-D3(BJ)": -3.05}, {"member": "amorphous La₂Si₂O₇", "note": "M and X stay bonded.", "r²SCAN+rVV10": -1.97, "r²SCAN": -1.54, "rev-vdW-DF2": -1.71, "PBE0-D3(BJ)": -2.04}], "agreement": {"margin": 0.1, "all methods": {"on_each_member's_sign": {"agree": 3, "disagree": 0}, "on_each_pair's_order": {"agree": 3, "disagree": 0}}, "r²SCAN against r²SCAN+rVV10": {"on_each_member's_sign": {"agree": 3, "disagree": 0}, "on_each_pair's_order": {"agree": 3, "disagree": 0}, "mean_difference": 0.423, "mean_absolute_difference_as_percent_of_the_mean_size": 20.7, "mean_absolute_difference_in_changes_between_members_as_percent_of_their_mean_size": 0.6}, "rev-vdW-DF2 against r²SCAN+rVV10": {"on_each_member's_sign": {"agree": 3, "disagree": 0}, "on_each_pair's_order": {"agree": 3, "disagree": 0}, "mean_difference": 0.29, "mean_absolute_difference_as_percent_of_the_mean_size": 14.2, "mean_absolute_difference_in_changes_between_members_as_percent_of_their_mean_size": 7.0}, "PBE0-D3(BJ) against r²SCAN+rVV10": {"on_each_member's_sign": {"agree": 3, "disagree": 0}, "on_each_pair's_order": {"agree": 3, "disagree": 0}, "mean_difference": -0.193, "mean_absolute_difference_as_percent_of_the_mean_size": 9.5, "mean_absolute_difference_in_changes_between_members_as_percent_of_their_mean_size": 16.5}}}, {"quantity": "a typical energy of reaction, in eV", "methods_and_checks": ["Plane-wave PAW DFT in VASP 6.6.1, at Γ, in periodic amorphous cells with no surface, which a learned potential quenched or annealed and DFT relaxed. The learned potential PET-MAD searched the bonds, and r²SCAN+rVV10 repeated a few. The other methods are single points at its structures. A molecule H–Y splits across a bond M–X, to give M–Y and X–H. It reacts, with no second one to help it, and energies have no zero-point term. A top is a path's highest saddle, and its barrier counts from the lowest minimum found before it, inside the film. A lowest value is among the few bonds that DFT repeated, and a typical one is a mean over about three near the potential's median. Energies over the free gas include the strain of making room in a cell of fixed volume, which a surface would spare, and which can outweigh the bonds' own energies in a dense film or for a large molecule. At a metal, Y usually ends among several cations, of which M is only one and needn't be the nearest, so a film's different bonds can give much the same products. In a silicate X may have no second Si, so that the reaction there cuts no bridge between two Si. These reactions missed our thin check against measurements: the lowest energies of reaction were about 1.1 eV (530%) too low, the measured ones lay between our lowest and typical ones, and one of three orders was wrong. In small molecules all four functionals put such tops about 0.2 eV (15%) under CCSD(T)'s, so their agreement doesn't bound the error. A typical value is also unsure by about 0.2 eV (11 to 27%), from the choice of bonds. In films with a metal, a harder search moved values by up to 0.4 eV (about half their size), and a large molecule's typical ones by far more."], "members": [{"member": "amorphous LaAlO₃", "note": "It's over 3 bonds. M and X stay bonded at 2 of them. A doubt at one of them: With the gas taken from the path's start, the film relaxes to a form 0.68 eV over its first, so energies over the bare film may be too high by as much. A doubt at one of them: With the gas taken from the path's start, the film relaxes to a form 0.64 eV over its first, so energies over the bare film may be too high by as much. A doubt at one of them: With the gas taken from the path's start, the film relaxes to a form 0.49 eV over its first, so energies over the bare film may be too high by as much.", "r²SCAN+rVV10": 0.49, "r²SCAN": 0.91, "rev-vdW-DF2": 0.68, "PBE0-D3(BJ)": 0.25}, {"member": "amorphous La₂O₃", "note": "It's over 3 bonds. M and X stay bonded at 3 of them. A doubt at one of them: With the gas taken from the path's start, the film relaxes to a form 0.22 eV over its first, so energies over the bare film may be too high by as much. A doubt at one of them: With the gas taken from the path's start, the film relaxes to a form 0.18 eV over its first, so energies over the bare film may be too high by as much.", "r²SCAN+rVV10": -1.18, "r²SCAN": -0.77, "rev-vdW-DF2": -0.92, "PBE0-D3(BJ)": -1.47}, {"member": "amorphous La₂Si₂O₇", "note": "It's over 3 bonds. M and X stay bonded at 2 of them. A doubt at one of them: With the gas taken from the path's start, the film relaxes to a form 0.42 eV over its first, so energies over the bare film may be too high by as much.", "r²SCAN+rVV10": 0.23, "r²SCAN": 0.66, "rev-vdW-DF2": 0.43, "PBE0-D3(BJ)": 0.15}], "agreement": {"margin": 0.1, "all methods": {"on_each_member's_sign": {"agree": 3, "disagree": 0}, "on_each_pair's_order": {"agree": 2, "disagree": 0, "too_close_to_tell": 1}}, "r²SCAN against r²SCAN+rVV10": {"on_each_member's_sign": {"agree": 3, "disagree": 0}, "on_each_pair's_order": {"agree": 3, "disagree": 0}, "mean_difference": 0.42, "mean_absolute_difference_as_percent_of_the_mean_size": 66.3, "mean_absolute_difference_in_changes_between_members_as_percent_of_their_mean_size": 1.2}, "rev-vdW-DF2 against r²SCAN+rVV10": {"on_each_member's_sign": {"agree": 3, "disagree": 0}, "on_each_pair's_order": {"agree": 3, "disagree": 0}, "mean_difference": 0.217, "mean_absolute_difference_as_percent_of_the_mean_size": 34.2, "mean_absolute_difference_in_changes_between_members_as_percent_of_their_mean_size": 4.2}, "PBE0-D3(BJ) against r²SCAN+rVV10": {"on_each_member's_sign": {"agree": 3, "disagree": 0}, "on_each_pair's_order": {"agree": 2, "disagree": 0, "too_close_to_tell": 1}, "mean_difference": -0.203, "mean_absolute_difference_as_percent_of_the_mean_size": 32.1, "mean_absolute_difference_in_changes_between_members_as_percent_of_their_mean_size": 12.6}}}]}